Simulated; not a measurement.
{"formula": "CdGa4As4Se", "space_group": "R3m", "property": "point defect", "of": {"defect": "F on Se's site"}, "method": {"name": "HSE06 supercell at one k-point, with the atoms held where r²SCAN left them after a search in PBEsol, and corrected for its size", "program": "VASP 6.6.1, with our DFT code for the band gap and the permittivities, our DFT code for the step to the valence-band top, and pydefect 0.10.1 for the correction", "known_error": "Twenty donors' levels were 0.13 eV from measured ones on average, but the eight deeper than 0.1 eV were 0.3 off and the worst 1.2. Any check of this hybrid's levels against measurement, here or in the notes, used r²SCAN's step from the supercell's highest filled level to the valence-band top. None was repeated with the hybrid's own step, which is used here. That step is calculated in our DFT code, and is taken to be the same in VASP."}, "notes": ["Charges from +1 to −1 were calculated, in a supercell of 70 atoms whose images lie 10.7 Å apart. There, at one mean-value k-point, away from Γ, VASP relaxed eleven defect structures with PBEsol, and then, with r²SCAN, the best at each charge that the defect held. A relaxation stops, often at its first step in the second functional, once it is predicted to gain under 4 meV more in the first or 8 meV in the second, and that gain is counted. One that runs out of steps may have up to 50 meV left. The size correction (after Kumagai and Oba) uses a static permittivity of 13.3 to 13.4 by axis.", "Only the nearest neighbours are listed, so longer bonds may be left out."], "structure": {"cell": {"a": 4.042, "c": 50.452}, "sites": [["Cd", "3a", 0, 0, 0], ["Ga", "3a", 0, 0, 0.1964], ["Ga", "3a", 0, 0, 0.4004], ["Ga", "3a", 0, 0, 0.5941], ["Ga", "3a", 0, 0, 0.7984], ["As", "3a", 0, 0, 0.0513], ["As", "3a", 0, 0, 0.2453], ["As", "3a", 0, 0, 0.4493], ["As", "3a", 0, 0, 0.8473], ["Se", "3a", 0, 0, 0.6422]], "relaxed_in": "r²SCAN", "starting_structure": "a calculated one from the Materials Project"}, "values": {"host_band_gap_eV": 1.11, "stable_charges": [1, -1], "transition_levels": [{"charges": "+1/-1", "above_valence_band_eV": 0.83, "below_conduction_band_eV": 0.28}]}, "ground_state": {"method": "r²SCAN", "program": "our DFT code", "energy_above_hull_meV_per_atom": 24, "magnetic_order": "none"}, "notes_on_the_results": {"notes": ["VASP then ran HSE06 on three of the defect's structures and on the perfect cell, with the atoms held. Those are the states that were stable in r²SCAN or might become so, and the hybrid hasn't tested any other charge. The valence-band top is the perfect cell's highest level, moved by HSE06's own step from its k-point to the true top, and the gap of 1.1 eV is HSE06's by our DFT code. The step from the perfect cell's highest filled level to the valence-band top is 0.24 eV, by two HSE06 runs in our DFT code on r²SCAN's structures: the perfect supercell at its one k-point, and the crystal's own cell on a k-mesh. Having only one k-point shifts that level, usually downwards through the exact exchange, and counting the step from it cancels that error.", "As the Fermi level rises through the gap, the defect's charge goes from +1 to −1. (+1/−1) lies 0.83 eV above the valence-band top and 0.28 eV below the conduction-band bottom. It takes more than one electron at once (negative U), and there the charge 0 lies 0.14 eV higher.", "Counting from the valence-band top, the study from r²SCAN's energies, in the same gap, has (+1/−1) at 0.69 eV.", "At a charge of +1, it has 1 Ga at 1.95 Å and 3 Cd at 2.78 Å, where Se had 1 Ga at 2.43 Å and 3 Cd at 2.64 Å, and lies 0.4 Å off the site. At a charge of −1, it has 1 Ga at 1.85 Å and 3 Cd at 2.68 Å, where Se had 1 Ga at 2.43 Å and 3 Cd at 2.64 Å, and lies 0.9 Å off the site.", "The remaining notes are on the crystal's structure and ground state.", "At its size, the gap in r²SCAN is typically 20 to 40% too narrow, by our tests, and can be under half the real one."]}, "run_times": {"this_property": ["Our DFT code, r²SCAN single point (10 atoms, 49 k-points): 10 s on 4 vCPUs (AMD EPYC).", "Our DFT code, HSE06 single point with band energies (10 atoms, 100 k-points, bands at 1 k-point): 60 min on 16 vCPUs (AMD EPYC).", "Our DFT code, r²SCAN single point with band energies (10 atoms, 100 k-points, bands at 4 k-points): 12 s on 4 vCPUs (AMD EPYC).", "Our DFT code, r²SCAN DFPT Γ-point phonons, permittivity and Born charges with their ground state (10 atoms, 196 k-points, further k-points of its own for the field's response): 2.5 min on 16 vCPUs (AMD EPYC).", "pydefect, finite-size charge corrections, 12 runs: 2 to 3 s each on 4 vCPUs (AMD EPYC), summing to 31 s.", "Our DFT code, HSE06 single point of the perfect supercell for the step to the valence-band top (70 atoms, 1 k-point): 23 s on 16 vCPUs (Intel Xeon).", "Our DFT code, HSE06 single point with band edges for the step to the valence-band top (10 atoms, 98 k-points): 14 s on 16 vCPUs (Intel Xeon).", "Its runs, timed or not, include those on the perfect crystal, and the semilocal search for the defect's structures."]}}